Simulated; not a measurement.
{"property": "core-level binding energies and their shifts (XPS)", "surface": "bare NiSi(010), in the setting Pnma, whose b is the shortest axis", "species": "TiBr4 (titanium tetrabromide), after a reaction on the surface. It is split into Br3Ti (bonded to the surface's Ni and Si) and Br (bonded to the surface's Si). Within the adsorbate 1 Br–Ti bond opened.", "structure_from": "r²SCAN+rVV10 in our DFT code relaxed it, after a search with a learned potential. That search was for the whole adsorbate and met this product on the way, so other products may lie lower, and the barrier to it wasn't calculated. In that functional it lies at -2.61 eV from the clean slab and the free adsorbate.", "series": ["Core levels of the products of the adsorption of compounds of Ti on bare NiSi(010), in the setting Pnma, whose b is the shortest axis, changing the ligands", "Core levels of the products of the adsorption of TiBr4 on bare silicides and aluminides, changing the compound"], "slab": "The slab was cut from the bulk crystal, with 5 atomic layers. The lowest 2 are held at the bulk's places. Here its cell has 40 Ni, 40 Si, Ti and 4 Br in all, on 1.13 nm², which makes 0.89 of the added species per nm². This five-layer slab takes a (1×2) distortion of up to 0.5 Å, which is calculated and not a measured one, and an adsorbate can change it. The clean face is metastable, as a rearranged form of a slab of 80 atoms lies about 0.1 eV lower in r²SCAN+rVV10.", "definition": "A binding energy is the energy that takes one electron out of that atom's core shell, with the other electrons relaxed and the nuclei held, as in the main line of an X-ray photoelectron spectrum (XPS). It counts from the Fermi level. For a shift from a gas, the clean face's work function is added. A shift is this line less the other, so that a positive one is a higher binding energy. Its initial-state part is the change in the depth of the shell's Kohn–Sham level without a hole, and its final-state part is the rest, which is negative where the hole is better screened. Satellites, multiplets and vibrations are left out.", "method": "Plane-wave PAW DFT in VASP 6.6.1, in r²SCAN, RPBE and PBEsol, all on that one structure, with a cutoff of 450 eV, real-space projectors, Gaussian smearing of 0.15 eV, a shifted 3×3 mesh, and the Coulomb kernel cut off across the vacuum. The PAW files are Ni, Si_GW, Ti_sv and Br_GW. Each energy is the difference of two self-consistent total energies, with and without the hole (ΔSCF). The hole is spherical and has no spin, and the rest of the core is frozen. The runs have no spin. The electron goes to the Fermi level. Our own classical correction, for a charge and its mirror image with the calculated dipole, takes out the repulsion of the hole's periodic images. Charges are Bader's, from critic2, and count the hole's own. They're only a rough guide to a shift, since a hole makes its atom's basin swell, and the border between two atoms of one element moves easily. So a species' gain of Bader electrons overstates what the hole draws from the slab, most of all where its atom is bonded to the surface. A bond here is a distance within about 0.4 Å of the sum of two covalent radii.", "scale": "The calculation gives only differences, so each functional is made to match one measured line of each element, which no shift depends on: Ti 2p3/2 at 453.8 eV from the Fermi level in titanium (as given by the X-Ray Data Booklet); Br 3d5/2 at 77.36 eV in HBr gas (as given by Beach, 1985); Ni 2p3/2 at 852.8 eV from the Fermi level in NiAl (as given by Hsu et al., 1988); Si 2p3/2 at 107.1 eV in SiH4 gas (our estimate from the 107.3 eV that Ozaki et al., 2016 give for Si 2p, which we take for the doublet's centre).", "known_errors": "Our lab check was on faces of metals, clean and with atoms or small molecules. r²SCAN missed 19 measured shifts of the substrate's own top atoms by 0.07 eV on average, or 20% of their mean size (RPBE by 0.06 eV and PBEsol by 0.06 eV), and by 0.1 at most, and had the right sign in 15 of the 15 of 0.2 eV or more. It missed 34 binding energies by 0.20 eV on average, or 0.05% (RPBE by 0.26 eV and PBEsol by 0.27 eV), and by 0.7 at most. In a change of those from one species or surface to another it missed by 0.29 eV, or 23% of the changes' mean size. That met our own marks. It had no case like this one, with such a species on this sort of substrate, so these values' errors may be larger. A transition metal's own line in a compound is less sure: r²SCAN missed 6 measured shifts of Ti, Cr, Fe and Co between gases by 0.45 eV on average, or 18% (HSE06 by 0.30 eV). The scale of Ti and Ni is set in a metallic crystal, and carries over to other materials less well. On such scales r²SCAN's binding energies of gases were off from measurements by -0.1 to +0.1 eV for Sn, -1.2 to -0.3 eV for Ti, -1.1 to -0.3 eV for Cr, +0.3 to +0.4 eV for Fe and +0.2 to +0.9 eV for Co (at most 0.3%), and no other element was tested. A distance between such a line and another element's has that error too, and shifts between like compounds should be surer. On the molecules by which we chose the PAW files, r²SCAN's shifts differed on average from those of all-electron PySCF, whose whole core relaxes, by 0.09 eV for Ti (3%; 3 molecules; 0.10 eV in the final-state part alone), 0.08 eV for Br (3%; 4 molecules; 0.01 eV in the final-state part alone), 0.08 eV for Ni (8%; 3 molecules; 0.23 eV in the final-state part alone) and 0.18 eV for Si (7%; 6 molecules; 0.11 eV in the final-state part alone). In tests on Al, Cu or Ru, a line moved by 0.02 eV on average and 0.07 at most with the holes twice as far apart, at the same coverage (6 holes, in PBEsol); by 0.01 eV on average and 0.02 at most with a finer k-mesh (6 holes, in PBEsol); by 0.04 eV on average and 0.14 at most with a cutoff of 600 eV and exact projectors (6 holes, in r²SCAN). At the top of a tall species the holes' distance moved one by 0.11 eV. No thicker slab of a metal was tested. No shift of a surface species from a free molecule was checked against measurements, and such a one also has the error of the face's vacuum level. The lines are for this coverage, and include the field of the species in the other cells. In three PBEsol tests outside metals, a quarter of the coverage moved a line by 0.14 to 0.37 eV, or 14 to 27% of the species' change to the vacuum level. A line also depends on its structure: bonds 0.02 Å shorter moved one molecule's Hf 4f by 0.22 eV.", "substrate": {"about": "Its own lines are of a hole in a supercell of 96 atoms of the bulk crystal, at the slab's calculated lattice. The scales' crystals have lattices of their own, so even a pure metal's line can differ a little from the one that sets its scale.", "binding_energy_eV": {"Ni 2p3/2": {"r²SCAN": 853.74, "RPBE": 853.68, "PBEsol": 853.66}, "Si 2p3/2": {"r²SCAN": 99.57, "RPBE": 99.68, "PBEsol": 99.77}}, "clean_face's_work_function_eV": {"r²SCAN": 4.72, "RPBE": 4.54, "PBEsol": 4.73}, "work_function_with_the_species_in_r²SCAN_eV": 4.86}, "lines": [{"line": "Ti 2p3/2", "atom": "Ti1", "which_is": "Ti in Br3Ti, bonded to 3 Br, and to 3 Ni and Si of the surface", "atoms_like_it_with_itself": 1, "bond_lengths_ang": {"Br": [2.42, 2.48, 2.72], "surface Ni": [2.41, 2.91, 3.12], "surface Si": [2.45]}, "height_over_the_clean_face's_outermost_heavy_atom_ang": 1.8, "doubt": "So cases with and without spin compare poorly.", "binding_energy_eV": {"RPBE": 454.77, "PBEsol": 454.76}, "shifts": [{"from": "free TiBr4's Ti bonded to 4 Br", "eV": {"RPBE": -4.43, "PBEsol": -4.27}, "initial-state_part_in_r²SCAN_eV": -1.42, "final-state_part_in_r²SCAN_eV": -3.16}], "in_r²SCAN": {"bader_charge_without_and_with_the_hole_e": [1.51, 1.14], "species'_gain_of_bader_electrons_with_the_hole": 1.26, "correction_for_the_hole's_images_already_included_eV": 0.0}}, {"line": "Br 3d5/2", "atom": "Br2", "which_is": "Br, bonded to Si of the surface", "atoms_like_it_with_itself": 1, "bond_lengths_ang": {"surface Si": [2.27]}, "height_over_the_clean_face's_outermost_heavy_atom_ang": 2.2, "binding_energy_eV": {"r²SCAN": 68.85, "RPBE": 68.89, "PBEsol": 68.87}, "shifts": [{"from": "free TiBr4's Br bonded to Ti", "eV": {"r²SCAN": -2.47, "RPBE": -2.52, "PBEsol": -2.44}, "initial-state_part_in_r²SCAN_eV": -0.48, "final-state_part_in_r²SCAN_eV": -1.99}], "in_r²SCAN": {"bader_charge_without_and_with_the_hole_e": [-0.67, -0.04], "species'_gain_of_bader_electrons_with_the_hole": 0.47, "correction_for_the_hole's_images_already_included_eV": -0.02}}, {"line": "Br 3d5/2", "atom": "Br3", "which_is": "Br in Br3Ti, bonded to Ti, and to Si of the surface", "atoms_like_it_with_itself": 1, "bond_lengths_ang": {"Ti": [2.72], "surface Si": [2.46]}, "height_over_the_clean_face's_outermost_heavy_atom_ang": 2.2, "binding_energy_eV": {"r²SCAN": 69.18, "RPBE": 69.21, "PBEsol": 69.21}, "shifts": [{"from": "free TiBr4's Br bonded to Ti", "eV": {"r²SCAN": -2.14, "RPBE": -2.2, "PBEsol": -2.11}, "initial-state_part_in_r²SCAN_eV": 0.08, "final-state_part_in_r²SCAN_eV": -2.22}], "in_r²SCAN": {"bader_charge_without_and_with_the_hole_e": [-0.61, -0.04], "species'_gain_of_bader_electrons_with_the_hole": 0.58, "correction_for_the_hole's_images_already_included_eV": -0.01}}, {"line": "Br 3d5/2", "atom": "Br4", "which_is": "Br in Br3Ti, bonded to Ti, and to Ni of the surface", "atoms_like_it_with_itself": 2, "bond_lengths_ang": {"Ti": [2.48], "surface Ni": [2.48]}, "height_over_the_clean_face's_outermost_heavy_atom_ang": 2.7, "binding_energy_eV": {"r²SCAN": 68.94, "RPBE": 69.03, "PBEsol": 69.02}, "shifts": [{"from": "free TiBr4's Br bonded to Ti", "eV": {"r²SCAN": -2.38, "RPBE": -2.39, "PBEsol": -2.3}, "initial-state_part_in_r²SCAN_eV": -0.31, "final-state_part_in_r²SCAN_eV": -2.07}], "in_r²SCAN": {"bader_charge_without_and_with_the_hole_e": [-0.54, 0.0], "species'_gain_of_bader_electrons_with_the_hole": 0.67, "range_of_the_like_atoms'_initial-state_shifts_from_this_one_eV": [0.0, 0.27], "correction_for_the_hole's_images_already_included_eV": -0.03}}, {"line": "Ni 2p3/2", "atom": "Ni5", "which_is": "surface Ni bonded to 4 Si, and to Br and Ti of the species", "atoms_like_it_with_itself": 2, "bond_lengths_ang": {"Si": [2.24, 2.34, 2.34, 2.37], "species Br": [2.6], "species Ti": [3.12]}, "height_over_the_clean_face's_outermost_heavy_atom_ang": 0.3, "binding_energy_eV": {"r²SCAN": 852.79, "RPBE": 852.75, "PBEsol": 852.75}, "shifts": [{"from": "the substrate's own line", "eV": {"r²SCAN": -0.95, "RPBE": -0.93, "PBEsol": -0.91}, "initial-state_part_in_r²SCAN_eV": -0.94, "final-state_part_in_r²SCAN_eV": -0.01}], "in_r²SCAN": {"bader_charge_without_and_with_the_hole_e": [-0.35, 0.03], "range_of_the_like_atoms'_initial-state_shifts_from_this_one_eV": [0.0, 0.21], "correction_for_the_hole's_images_already_included_eV": 0.0}}, {"line": "Si 2p3/2", "atom": "Si6", "which_is": "surface Si bonded to 4 Ni and Si, and to Br of the species", "atoms_like_it_with_itself": 2, "bond_lengths_ang": {"Ni": [2.26, 2.38, 2.4, 2.43], "Si": [2.48], "species Br": [2.27]}, "height_over_the_clean_face's_outermost_heavy_atom_ang": 0.1, "binding_energy_eV": {"r²SCAN": 99.83, "RPBE": 99.88, "PBEsol": 99.99}, "shifts": [{"from": "the substrate's own line", "eV": {"r²SCAN": 0.26, "RPBE": 0.2, "PBEsol": 0.22}, "initial-state_part_in_r²SCAN_eV": 0.18, "final-state_part_in_r²SCAN_eV": 0.08}], "in_r²SCAN": {"bader_charge_without_and_with_the_hole_e": [0.78, -0.07], "range_of_the_like_atoms'_initial-state_shifts_from_this_one_eV": [0.0, 0.09], "correction_for_the_hole's_images_already_included_eV": 0.0}}, {"line": "Ni 2p3/2", "atom": "Ni7", "which_is": "surface Ni bonded to 5 Si, and to Ti of the species", "atoms_like_it_with_itself": 1, "bond_lengths_ang": {"Si": [2.3, 2.31, 2.32, 2.52, 2.57], "species Ti": [2.41]}, "height_over_the_clean_face's_outermost_heavy_atom_ang": -0.1, "binding_energy_eV": {"r²SCAN": 853.46, "RPBE": 853.39, "PBEsol": 853.38}, "shifts": [{"from": "the substrate's own line", "eV": {"r²SCAN": -0.28, "RPBE": -0.29, "PBEsol": -0.28}, "initial-state_part_in_r²SCAN_eV": -0.25, "final-state_part_in_r²SCAN_eV": -0.03}], "in_r²SCAN": {"bader_charge_without_and_with_the_hole_e": [-0.5, -0.15], "correction_for_the_hole's_images_already_included_eV": 0.0}}, {"line": "Si 2p3/2", "atom": "Si8", "which_is": "surface Si bonded to 4 Ni and Si, and to Ti of the species", "atoms_like_it_with_itself": 1, "bond_lengths_ang": {"Ni": [2.29, 2.33, 2.37, 2.57], "Si": [2.51], "species Ti": [2.45]}, "height_over_the_clean_face's_outermost_heavy_atom_ang": -0.1, "binding_energy_eV": {"r²SCAN": 99.03, "RPBE": 99.14, "PBEsol": 99.26}, "shifts": [{"from": "the substrate's own line", "eV": {"r²SCAN": -0.54, "RPBE": -0.54, "PBEsol": -0.5}, "initial-state_part_in_r²SCAN_eV": -0.48, "final-state_part_in_r²SCAN_eV": -0.06}], "in_r²SCAN": {"bader_charge_without_and_with_the_hole_e": [0.14, -0.57], "correction_for_the_hole's_images_already_included_eV": 0.0}}], "agreement_of_the_functionals": {"shifts_whose_sign_they_agree_on": 8, "shifts_whose_sign_they_disagree_on": 0, "their_mean_span": "0.09 eV, or 5% of the shifts' mean size"}, "clean_face's_top_atoms'_binding_energies_in_r²SCAN_eV": ["Si bonded to 4 Ni and Si, 0.0 Å deep: 98.99", "Ni bonded to 4 Si, 0.0 Å deep: 852.90", "Si bonded to 5 Ni, 0.0 Å deep: 99.49", "Ni bonded to 5 Si, 0.1 Å deep: 852.82", "Ni bonded to 6 Si, 1.4 Å deep: 853.49", "Si bonded to 6 Ni and Si, 1.7 Å deep: 99.35", "Ni bonded to 6 Si, 2.0 Å deep: 853.55"], "structure": {"about": "In Å, with z along the outward normal. The atoms with lines are numbered, and the rest of the species and the slab's nearest atoms follow.", "cell_ang": [[10.179, 0.0, 0.0], [0.0, 11.095, 0.0], [0.0, 0.0, 20.0]], "atoms": ["Ti1 0.00 0.00 0.00", "Br2 -3.19 2.91 0.37", "Br3 1.07 2.47 0.38", "Br4 2.18 -0.79 0.89", "Ni5 -2.60 -0.84 -1.51", "Si6 -3.60 3.56 -1.76", "Ni7 -0.13 -1.39 -1.97", "Si8 -1.13 0.97 -1.94", "Br -2.07 -0.73 1.03", "Si -1.83 -1.54 -3.50", "Ni -5.29 5.06 -1.84", "Ni -2.64 2.00 -3.32", "Si 1.57 -2.96 -1.92", "Si 0.93 0.27 -3.19", "Ni -0.09 2.53 -3.32", "Si -3.97 0.20 -3.08", "Si -3.53 -2.96 -1.88", "Ni -5.17 2.49 -3.19", "Ni -2.73 5.82 -1.98", "Si 1.38 3.55 -1.81", "Si -1.71 4.17 -3.26", "Ni 2.32 -0.74 -1.58", "Ni -0.10 -3.00 -3.88", "Si -0.96 -3.77 -1.88", "Ni -5.23 -1.38 -1.97", "Si -4.33 6.01 -3.56", "Ni -0.19 -0.77 -5.04", "Si -1.03 1.39 -5.07", "Si -3.59 3.07 -5.07", "Si -6.78 4.12 -3.21"]}, "run_times": ["the ground state of a slab in VASP, in PBEsol and then RPBE and then r²SCAN (85 atoms): 1,298 s on 16 vCPUs (AMD EPYC).", "a core hole of a slab in VASP, in PBEsol and then RPBE and then r²SCAN, 8 runs (85 atoms): 1,223 to 2,040 s each on 16 vCPUs (AMD EPYC, Intel Xeon)."]}